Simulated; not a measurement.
{"formula": "Rb6HgBr8", "space_group": "R-3", "property": "Bader charges", "method": {"name": "r²SCAN+rVV10, with Bader's analysis of the density", "program": "our DFT code", "known_error": "In our tests on over 100 crystals, our DFT code's and VASP's mean charges of an element differed by 0.01 e in the median, and by about 0.3 e at most, in perchlorates, where our DFT code's match a calculation with all the electrons."}, "notes": ["Sites are numbered by element in the order of the structure's list, and are given only where an element's atoms differ by 0.05 e or more.", "A Bader charge is not an oxidation state: in a salt it's usually smaller, and in an alloy it also counts how the atoms share the space.", "Our own script averages the atoms' charges, and gives any maximum of the density on a bond between two like atoms of a non-metal or metalloid to those atoms.", "The values leave out spin–orbit coupling.", "The remaining notes are on the crystal's structure and ground state.", "The gap of a halide in r²SCAN+rVV10 is typically 25 to 35% too narrow, by our tests."], "structure": {"cell": {"a": 9.861, "c": 19.678}, "sites": [["Rb", "18f", 0.0181, 0.4044, 0.9201], ["Hg", "3a", 0, 0, 0], ["Br", "6c", 0, 0, 0.3449], ["Br", "18f", 0.0088, 0.242, 0.083]], "relaxed_in": "r²SCAN+rVV10", "starting_structure": "a calculated one from the Alexandria database"}, "values": {"mean_charges_e": {"Rb": 0.84, "Hg": 0.78, "Br": -0.73}, "charges_of_unlike_sites_e": {"Br1": -0.83, "Br2": -0.69}, "mean_basin_volumes_Å3": {"Rb": 28.2, "Hg": 21.4, "Br": 41.5}}, "ground_state": {"method": "r²SCAN+rVV10", "program": "our DFT code", "energy_above_hull_meV_per_atom": 34, "magnetic_order": "none"}, "notes_on_the_results": {"notes": ["The basins leave out 5% of the cell, where the density is under 0.001 electrons per bohr³."]}, "run_times": {"this_property": ["Our DFT code, r²SCAN+rVV10 single point with Bader charges (15 atoms, 80 k-points): 19 s on 16 vCPUs (Intel Xeon)."]}}